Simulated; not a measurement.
{"formula": "BaRuO5", "space_group": "R-3c", "property": "Bader charges", "method": {"name": "r²SCAN, with Bader's analysis of the density", "program": "our DFT code", "known_error": "In our tests on over 100 crystals, our DFT code's and VASP's mean charges of an element differed by 0.01 e in the median, and by about 0.3 e at most, in perchlorates, where our DFT code's match a calculation with all the electrons."}, "notes": ["A Bader charge is not an oxidation state: in a salt it's usually smaller, and in an alloy it also counts how the atoms share the space.", "Our own script averages the atoms' charges, and gives any maximum of the density on a bond between two like atoms of a non-metal or metalloid to those atoms.", "The remaining notes are on the crystal's structure and ground state.", "The gap in r²SCAN is typically 20 to 30% too narrow, by our tests."], "structure": {"cell": {"a": 9.617, "c": 26.03}, "sites": [["Ba", "6b", 0, 0, 0], ["Ba", "12c", 0, 0, 0.1633], ["Ru", "18e", 0.355, 0, 0.25], ["O", "18e", 0.1723, 0, 0.25], ["O", "36f", 0.0036, 0.4444, 0.3092], ["O", "36f", 0.0843, 0.2016, 0.9173]], "relaxed_in": "r²SCAN", "starting_structure": "a calculated one from the Materials Project"}, "values": {"mean_charges_e": {"Ba": 1.71, "Ru": 2.47, "O": -0.84}, "mean_basin_volumes_Å3": {"Ba": 23.7, "Ru": 10.0, "O": 15.9}}, "ground_state": {"method": "r²SCAN", "program": "our DFT code", "energy_above_hull_meV_per_atom": 126, "magnetic_order": "none"}, "notes_on_the_results": {"notes": ["The basins leave out 2% of the cell, where the density is under 0.001 electrons per bohr³."]}, "run_times": {"this_property": ["Our DFT code, r²SCAN single point with Bader charges (42 atoms, 4×4×4 k-mesh): 25 s on 16 vCPUs (AMD EPYC)."]}}